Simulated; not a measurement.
{"formula": "Cs3SrNp2O9", "space_group": "P-3m1", "property": "relaxed structure and formation energy", "method": {"name": "r²SCAN", "program": "dft", "known_error": "On compounds of Pa to Cm in our tests, with or without rVV10, it missed over 50 measured formation enthalpies by 0.07 to 0.08 eV per atom and 147 volumes by 2.2% on average."}, "notes": ["A learned potential took the relaxation's first steps, and DFT finished it. No distortion of lower symmetry was looked for, except any that an order of spins or orbitals brings, so the crystal may be unstable against one.", "The values with spin–orbit coupling rest on a further run, with no atom moved and the spins started along c. All the others leave it out. With Pa to Cm we haven't tested the coupling's effect on the formation energy against measurement, and it can differ much between functionals and between programs.", "The hull is built from a list of measured and predicted phases of these elements, in the same method. Most of those were relaxed by a learned potential and then loosely by DFT, which in a few left the potential's cell as it was.", "In our tests the cohesive energies of Th to Cm missed by up to 1 eV per atom.", "The states at the Fermi level are averaged over about 0.1 eV.", "A label such as Cs1 counts that element's sites, in the structure's order.", "The formation energy is relative to bcc Cs, fcc Sr (ferromagnetic in r²SCAN, unlike the real metal; the moments lower that metal by about 8 meV per Sr atom), α-Np and O₂ molecules.", "Our list of phases has no other structure of this formula, so none was compared.", "A partly filled 5f shell has several states in r²SCAN, and a calculation can end in one that is up to 0.1 eV per atom above the lowest, with another gap and another ranking of the magnetic orders.", "The moments on neptunium are the spins alone, without the orbital moment, which opposes the spin and is usually as large or larger. The real moments on neptunium, and their order, may be quite different, or they may vanish.", "Neptunium has no stable isotope, so this crystal is radioactive.", "r²SCAN can give a metal moments that are too large, or that the real one lacks, and can choose the wrong order."], "values": {"formation_energy_eV_per_atom": -2.691, "energy_above_hull_meV_per_atom": 76, "cohesive_energy_eV_per_atom": 5.23, "band_gap_eV": 0.0, "states_at_fermi_level_per_eV_per_atom": 0.74, "unenhanced_sommerfeld_coefficient_mJ_per_K2_per_mol_of_atoms": 1.76, "density_g_per_cm3": 6.9, "volume_Å3_per_atom": 17.72, "magnetic_order": "antiferromagnetic", "kind_of_order_is_decided_in_this_method": true, "net_moment_μB_per_formula_unit": 0.0, "formation_energy_with_spin_orbit_eV_per_atom": -2.733, "band_gap_with_spin_orbit_eV": 0.0, "states_at_fermi_level_with_spin_orbit_per_eV_per_atom": 0.74, "dimensions_of_bonding": 3, "is_polar": false, "nearest_neighbours_Å": {"Np–O": 1.97, "Sr–O": 2.55, "Cs–O": 3.1}, "neighbours": {"Cs1": "12 O (6 at 3.10 and 6 at 3.15 Å) [CsO₁₂ cuboctahedron]", "Cs2": "12 O (6 at 3.17, 3 at 3.18 and 3 at 3.21 Å) [CsO₁₂ cuboctahedron]", "Sr": "6 O at 2.55 Å [SrO₆ octahedron]", "Np": "6 O (3 at 1.97 and 3 at 2.18 Å) [NpO₆ octahedron, uneven bonds]", "O1": "2 Np at 2.18 Å (180° apart) and 4 Cs (2 at 3.15 and 2 at 3.21 Å)", "O2": "1 Np at 1.97 Å, 1 Sr at 2.55 Å and 4 Cs (1 at 3.10, 2 at 3.17 and 1 at 3.18 Å)"}, "shortest_distances_of_other_pairs_Å": {"Cs–Np": 3.83, "Cs–Sr": 3.84}, "lowest_mixture_of_other_formulas": [{"formula": "Cs2NpO4", "space_group": "I4/mmm", "share_of_atoms": 0.684, "formation_energy_eV_per_atom": -2.701, "structure_is_from": "the Materials Project"}, {"formula": "Sr2NpO5", "space_group": "P2_1/c", "share_of_atoms": 0.249, "formation_energy_eV_per_atom": -3.284, "structure_is_by_analogy": true}, {"formula": "Cs(O2)4", "space_group": "Immm", "share_of_atoms": 0.04, "formation_energy_eV_per_atom": -0.352, "structure_is_by_analogy": true}, {"formula": "SrNpO4", "space_group": "Pbcm", "share_of_atoms": 0.027, "formation_energy_eV_per_atom": -3.276, "structure_is_by_analogy": true}], "energy_above_that_mixture_meV_per_atom": 76}, "structure": {"cell": {"a": 6.298, "c": 7.738}, "sites": [["Cs", "1a", 0, 0, 0], ["Cs", "2d", "1/3", "2/3", 0.3424], ["Sr", "1b", 0, 0, 0.5], ["Np", "2d", "1/3", "2/3", 0.8456], ["O", "3e", 0.5, 0, 0], ["O", "6i", 0.1867, 0.8133, 0.6977]], "relaxed_in": "r²SCAN", "before_relaxation": {"source": "a calculated one from the Alexandria database", "space_group": "P-3m1", "cell": {"a": 6.359, "c": 7.815}, "sites": [["Cs", "1a", 0, 0, 0], ["Cs", "2d", "1/3", "2/3", 0.3418], ["Sr", "1b", 0, 0, 0.5], ["Np", "2d", "1/3", "2/3", 0.8459], ["O", "3e", 0.5, 0, 0], ["O", "6i", 0.1868, 0.8132, 0.698]]}}, "notes_on_the_results": {"notes": ["Through its 6 O, Sr shares corners with 6 Np. Through its 6 O, Np shares corners with 3 Sr and 3 Np (Np–O–Np 180°). That count leaves out Cs.", "Any gap is under 0.05 eV. Its Fermi level lies less than 0.1 eV above a gap of about 0.7 eV, with 1 electron between them for every 15 atoms, and less than 0.1 eV below a gap of about 1.4 eV, with 1 hole between them for every 15 atoms. r²SCAN puts the filled 5f levels of neptunium too high and the empty ones too low, which can close a gap. Such salts are usually insulators, so the real crystal may well have a gap."]}, "run_times": {"relaxation_and_ground_state": ["The learned potential PET-OMat, first guess at the structure, which DFT may not use (15 atoms): 8 s on 4 vCPUs (Intel Xeon).", "r²SCAN single point, 13 runs (15 atoms): from 14 s (100 k-points, light settings) to 5.9 min (4×4×4 k-mesh, spin-polarised, light settings) on 4 vCPUs (Intel Xeon), summing to 27 min.", "r²SCAN single point, 18 runs (spin-polarised): from 19 s (30 atoms, 50 k-points, light settings) to 6.3 min (30 atoms, 72 k-points, light settings) on 16 vCPUs, summing to 32 min.", "r²SCAN relaxation (15 atoms, 144 k-points, spin-polarised, 4 steps): 56 s on 16 vCPUs (Intel Xeon).", "r²SCAN single point with band energies (15 atoms, 448 k-points, bands at 117 k-points, spin-polarised): 4.0 min on 16 vCPUs (Intel Xeon).", "r²SCAN single point with density of states (15 atoms, 100 k-points, 800-point k-mesh for the density of states, spin-polarised): 71 s on 16 vCPUs (Intel Xeon).", "r²SCAN+SOC single point with density of states (15 atoms, 100 k-points, 800-point k-mesh for the density of states): 4.0 min on 16 vCPUs (Intel Xeon).", "Together these used 13 vCPU-hours."]}}